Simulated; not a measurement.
{"formula": "NbW2", "space_group": "Fmmm", "property": "optical response and colour of a metal", "method": {"name": "r²SCAN", "program": "dft", "known_error": "In our tests on 21 metals, its reflectance near 633 nm missed the measured one by 4 percentage points in the median, but by 19 to 28 in copper, TiN and AuAl₂, and in an earlier test by 38 in VN."}, "notes": ["The spectrum is that of independent particles, without local fields or spin–orbit coupling. The free electrons' damping isn't calculated, but taken as 0.1 eV. The transitions between bands are smeared by 0.1 eV, and their lifetimes, which would smooth peaks and dips, are left out.", "A reflectance is a flat surface's at normal incidence, and the colour is that of its mirror reflection in daylight. They and ε are means over polarisations. The film is free-standing and has that mean ε, and the sunlight is AM1.5G. The sphere is far smaller than the wavelength, and a value for a range is a mean over photon energy.", "The lowest plasmon is taken as the first energy at which ε₁ rises through zero with an ε₂ under 2, or under 5 if that zero is sharp. The strongest peak of energy loss can lie far higher. Over 8 eV ε₁ often grazes zero, so the plasmon can be many eV wide, and another zero could have counted. Its energy hasn't been tested against measurement."], "caution": "The crystal's structure or ground state is in some doubt; see the notes after the results.", "structure": {"cell": {"a": 3.201, "b": 4.531, "c": 13.639}, "sites": [["Nb", "4a", 0, 0, 0], ["W", "8i", 0, 0, 0.3304]], "relaxed_in": "r²SCAN", "starting_structure": "a calculated one, made by putting other elements into a structure from the Materials Project or the Crystallography Open Database and relaxing it with the learned potential PET-OMat"}, "values": {"unscreened_plasma_energy_of_free_electrons_eV": 7.22, "least_unscreened_plasma_energy_over_polarisations_eV": 6.94, "polarisation_of_plasmon_and_onset": "none, as they are those of the mean ε", "lowest_plasmon_eV": 10.53, "interband_onset_eV": null, "reflectance_percent": {"450 nm": 54, "550 nm": 56, "633 nm": 60, "650 nm": 60}, "permittivity_at_633_nm": {"ε1": -3.8, "ε2": 24}, "interband_ε2": {"0.5 eV": 47, "0.75 eV": 51, "1 eV": 35, "1.25 eV": 32, "1.5 eV": 30, "2 eV": 23, "3 eV": 20, "5 eV": 23}, "plasmonic_quality_−ε1/ε2_at_633_nm": 0.16, "colour_CIELAB": {"L*": 80, "a*": 2, "b*": 3, "C*": 3}, "sunlight_absorbed_by_an_opaque_piece_percent": 35, "daylight_through_a_10_nm_film_percent": 20, "width_of_hyperbolic_range_eV": 0.0, "absorption_of_a_small_sphere_in_water_um2_per_um3": {"400 to 700 nm": 12, "700 to 1350 nm": 4.0}, "mean_interband_ε2_from_800_to_2500_nm": 39}, "ground_state": {"method": "r²SCAN", "program": "dft", "energy_above_hull_meV_per_atom": 12, "magnetic_order": "none"}, "notes_on_the_results": {"notes": ["The free electrons' plasma energy is 7.22 eV (7.5 along a, 7.3 along b and 6.9 along c). The mean ε₁ first rises through zero at 2.36 eV, but with an ε₂ of 21 that is too damped to count as a plasmon. The lowest zero that is sharp, or has little loss, is the plasmon at 10.53 eV.", "Up to 8 eV, the mean ε₂ of the transitions between bands has local peaks of 55 at 0.6 eV and 24 at 5.1 eV. It is already over 1 at 0.3 eV, the lowest energy that is looked at, so no onset is given. A clear window, in which it stays under 1 just above the plasmon, is looked for only where the plasmon lies under 5 eV.", "The absorption of a small sphere of it in water has no strong, clear peak between 0.5 and 5 eV. The sphere's plasmon needs ε₁ near −3.5 and a small ε₂.", "From 3.16 eV to 3.65 eV, ε₁ is negative for one polarisation and positive for another, and that is the widest of several such stretches. But to count as hyperbolic it has to be larger in size than ε₂ in both, and no such range is 0.05 eV wide. Within that stretch it comes nearest at 3.45 eV, where ε is 0.51 + 18i along a, 1.0 + 17i along b and −1.0 + 17i along c.", "The remaining notes are on the crystal's structure and ground state.", "Another structure of this formula, one from Alexandria in space group I4/mmm, lies 12 meV per atom below the crystal."]}, "run_times": {"this_property": ["r²SCAN single point with independent-particle optics (3 atoms, 1,280 k-points, 31 empty bands): 6.3 min on 4 vCPUs (AMD EPYC)."]}}